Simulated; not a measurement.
{"title": "Diffusion of K through NiSi₂, by Si vacancies", "series": ["Guests in NiSi₂, on the Si site", "K in silicides, on a non-metal's site"], "method": "Plane-wave PAW DFT in our DFT code, in a neutral periodic cell of the ideal crystal, of fixed size, at 0 K, with no zero-point energy or spin–orbit coupling. The learned potential PET-MAD-S 1.6 proposed starting structures, and gives none of the values. r²SCAN relaxed them with quicker settings: a 2×2×2 k-mesh, a smearing of 0.2 eV, coarser grids, larger cores for a host's late metals, and plane waves that fade out around 390 eV. r²SCAN's energies are single points at those structures, on a 5×5×5 mesh (interpolated from a coarser one) with that cutoff at 510 eV and a search for lower electronic and magnetic states, and are extrapolated from a smearing of 0.1 eV to none. PBEsol, RPBE and optB86b-vdW gave single points on the coarse mesh, with spin only where r²SCAN has moments and with those structures stretched to each one's own lattice, and take r²SCAN's correction for the mesh.", "search": "The potential found 12 forms and tried 57 paths between them. r²SCAN then made 15 relaxations, screened the saddles that could matter by single points, and made 4 climbing-image elastic bands, from bent starts. No saddle's vibrations were calculated. The search allows one vacancy, within 4.9 Å of the guest, and at most one host atom on a wrong site, so it leaves out clusters of vacancies. This is diffusion through the perfect lattice, while in a real film grain boundaries are often much faster.", "definitions": "The migration barrier is the highest saddle of the lowest path found on which the guest can travel without end, over the defect's lowest form. The pair has to travel as a whole, so the vacancy must also get round the guest, or leave it and come back. A binding energy is positive where the two attract. The activation energies are the highest saddle over the lone guest on its site, with and without the cost of making the vacancy, and hold at low temperature while few guests are paired. But where a vacancy costs less than the binding energy, most guests on these sites are paired in equilibrium, so the one with equilibrium vacancies counts from the pair, and equals the migration barrier. Clusters aren't allowed for. A guest that prefers another sort of site has to pay that difference too. A removed host atom goes to a reservoir at either of two limits. Each is where the host meets that pure element (face-centred cubic Ni; diamond-cubic Si) or, if that comes first, where the other element's vacancies cost nothing. Each method has its own limits, which are named as in r²SCAN. These are outer bounds, which ignore antisites, the host's other compounds and any that the guest would form. A relaxation volume is by how much the defect would swell a free crystal, and directions are on the conventional cell's three axes.", "known_errors": "Against measurements, the main method's activation energies with equilibrium vacancies, taken at a pure element's chemical potential or midway between the two and not at these records' narrower limits, were 51% off on average (2.25 eV, and at worst 101% too high, for Mo in MoSi₂) for 10 cases in TiC, ZrC, NbC, NiAl, MoSi₂, TiSi₂, CoSi₂ and TiN, and 9 were too high. That misses our mark for the values. The other functionals erred alike. The cell's size and the search's limits explain a part. The rest, which wasn't tested, is probably that real samples are off stoichiometry, and diffuse by clusters of defects or along boundaries. So diffusion in a real film may be many decades faster. The barrier wasn't checked apart from the other terms. In tests, a final mesh 1.6 times as dense moved 9 barriers by 0.01 eV on average (0.4% of their size, and 0.03 eV at most), and 21 vacancies' formation energies by 0.03 eV on average (1.4% of their size, and 0.13 eV at most). Cells of twice the size moved 14 barriers by 0.09 eV on average (3.0% of their size, and 0.39 eV at most), and 12 vacancies' formation energies by 0.07 eV on average (2.3% of their size, and 0.29 eV at most). VASP in our DFT code's place moved 7 barriers by 0.01 eV on average (0.3% of their size, and 0.02 eV at most), and 4 vacancies' formation energies by 0.01 eV on average (0.3% of their size, and 0.02 eV at most). The search can miss a lower path or form. Of 53 routes that a test searched again, twice as hard and with other potentials, 4 ended with a saddle or a resting form over 0.1 eV lower, and 2 with one that much higher, by up to 23% of the barrier. Binding energies are less sure in proportion. The denser mesh moved 7 of them by 0.03 eV on average (9% of their size, and 0.06 eV at most), and the larger cells moved 10 by 0.04 eV (10%, and 0.14 eV at most).", "host": {"name": "NiSi₂", "structure": "fluorite", "space_group": "Fm-3m (225)", "r²SCAN lattice constants, Å": [5.386, 5.386, 5.386], "r²SCAN bulk modulus, GPa": 161, "supercell": "192 sites, at least 15.23 Å from their images", "formation energy, eV per atom": {"r²SCAN": -0.35, "PBEsol": -0.45, "RPBE": -0.31, "optB86b-vdW": -0.33}, "r²SCAN mean Bader charges, e": {"Ni": -0.97, "Si": 0.49}, "r²SCAN chemical potentials, in eV from the pure elements'": {"Ni-rich (where Si vacancies cost nothing)": {"Ni": -0.71, "Si": -0.17}, "Si-rich": {"Ni": -1.05, "Si": 0.0}}}, "values": {"migration barrier, eV": {"r²SCAN": 2.44, "PBEsol": 2.27, "RPBE": 2.18, "optB86b-vdW": 2.17}, "vacancy's formation energy, eV": {"against pure Si": {"r²SCAN": 0.17, "PBEsol": 0.71, "RPBE": 0.59, "optB86b-vdW": 0.56}, "Ni-rich (where Si vacancies cost nothing)": {"r²SCAN": 0.0, "PBEsol": 0.03, "RPBE": 0.12, "optB86b-vdW": 0.07}, "Si-rich": {"r²SCAN": 0.17, "PBEsol": 0.71, "RPBE": 0.59, "optB86b-vdW": 0.56}}, "activation energy with equilibrium vacancies, eV": {"Ni-rich (where Si vacancies cost nothing)": {"r²SCAN": 2.44, "PBEsol": 2.27, "RPBE": 2.18, "optB86b-vdW": 2.17}, "Si-rich": {"r²SCAN": 2.44, "PBEsol": 2.27, "RPBE": 2.18, "optB86b-vdW": 2.17}}, "binding energy of the lowest pair, eV": {"r²SCAN": 1.97, "PBEsol": 1.82, "RPBE": 1.84, "optB86b-vdW": 1.8}, "activation energy at a fixed concentration of vacancies, eV": {"r²SCAN": 0.47, "PBEsol": 0.44, "RPBE": 0.33, "optB86b-vdW": 0.37}, "r²SCAN binding energy of a pair 4.66 Å apart, partly with the quicker settings, eV": -0.13, "the path's highest hop that moves the guest": {"in which": "an atom of Si moves 2.6 Å and the guest moves 1.32 Å", "its top over the lowest pair, eV": {"r²SCAN": 2.44, "PBEsol": 2.27, "RPBE": 2.18, "optB86b-vdW": 2.17}}, "directions": "That barrier is for travel in all three dimensions.", "agreement": "r²SCAN, PBEsol, RPBE and optB86b-vdW put the migration barrier from 2.17 to 2.44 eV, a spread of 11% of r²SCAN's value."}, "rates": {"about": "Each is log₁₀ of a rate in s⁻¹, as ν exp(−E/kT) with that functional's energy. ν is 6.7 THz, the frequency in a sine-shaped well of the limiting hop's r²SCAN height, length and mass. That leaves out the entropy and the number of equivalent hops, which can add two or more decades, and an error of 0.1 eV is 0.75 decades at 400 °C.", "one pair's passages over the highest saddle": {"100 °C": {"r²SCAN": -20.2, "PBEsol": -17.8, "RPBE": -16.5, "optB86b-vdW": -16.5}, "400 °C": {"r²SCAN": -5.5, "PBEsol": -4.1, "RPBE": -3.5, "optB86b-vdW": -3.4}, "800 °C": {"r²SCAN": 1.3, "PBEsol": 2.2, "RPBE": 2.6, "optB86b-vdW": 2.6}}}, "the lowest form, in r²SCAN": {"form": "The guest lies off the sites, 1.34 Å from the nearest. Empty sites: Si (1.3 Å from the guest), Si (1.3 Å from the guest).", "guest's nearest atoms' distances, Å": {"Ni": [2.41, 2.41], "Si": [3.04, 3.04, 3.04, 3.04, 3.05, 3.05, 3.05, 3.05]}, "guest's Bader charge, e": 0.62, "guest's Bader volume, Å³": 14.3, "guest's moment, μB": 0.0, "relaxation volume, Å³": 3.7, "atoms around the guest (x y z from it, Å)": "Ni 0.00 1.70 -1.71; Ni 0.00 -1.70 1.71; Si 1.35 2.73 -0.07; Si 1.34 -0.07 2.73; Si 1.34 -2.73 0.07; Si 1.34 0.07 -2.73; Si -1.35 2.73 -0.07; Si -1.35 -2.73 0.08; Si -1.35 0.07 -2.73; Si -1.35 -0.07 2.73; Ni 2.65 -1.38 -1.38; Ni 2.65 1.38 1.38; Ni -2.65 1.38 1.38; Ni -2.66 -1.38 -1.38"}, "the highest saddle, in r²SCAN": {"on a hop in which": "an atom of Si moves 2.6 Å and the guest moves 1.32 Å", "guest's nearest atoms' distances, Å": {"Ni": [2.44, 2.52, 2.73, 2.74], "Si": [2.8, 2.81, 2.83, 2.87, 2.88, 3.08]}, "guest's Bader charge, e": 0.57, "guest's Bader volume, Å³": 13.4, "guest's moment, μB": 0.0, "relaxation volume, Å³": 9.4, "atoms around the guest (x y z from it, Å)": "Ni 1.62 0.91 -1.58; Ni -1.69 0.97 1.60; Ni -1.47 -1.84 -1.38; Ni 1.41 -1.82 1.48; Si -0.39 2.64 0.83; Si 0.02 -0.46 -2.77; Si 2.80 -0.45 0.03; Si -2.84 -0.45 0.10; Si -0.09 -0.34 2.86; Si -0.03 -3.07 0.07; Si 0.02 2.23 -2.55; Si 2.63 2.24 0.02"}, "path": {"about": "Energies here are r²SCAN's with the quicker settings, over form A, which is the lowest with the final ones. These hops can be repeated without end, and each round advances the guest by 1.9 Å along [1 0 -1] on average.", "forms": {"A": {"energy, eV": 0.0, "form": "The guest lies off the sites, 1.34 Å from the nearest. Empty sites: Si (1.3 Å from the guest), Si (1.3 Å from the guest)."}, "B": {"energy, eV": 2.17, "form": "The guest is on a site of Si, 0.03 Å from its centre. Empty site: Si (3.8 Å from the guest)."}}, "hops": [{"from": "A", "to": "B", "in which": "an atom of Si moves 2.6 Å and the guest moves 1.32 Å", "top, eV": 2.43}, {"from": "B", "to": "A", "in which": "an atom of Si moves 2.6 Å and the guest moves 1.32 Å", "top, eV": 2.43}]}, "run_times": ["r²SCAN relaxation of the perfect supercell, in our DFT code (192 atoms): 103 s on 16 vCPUs (AMD EPYC).", "r²SCAN single points at the full cutoff, on the fine mesh with a search for lower electronic states, and on the coarse mesh, in our DFT code, 5 runs (191 to 192 atoms): 64 to 71 s each on one H100.", "single points in PBEsol, RPBE, optB86b-vdW, in our DFT code, 4 runs (191 to 192 atoms): 13 to 21 s each on one H100.", "relaxations of a reference crystal or molecule in each functional, in our DFT code, 8 runs (1 to 8 atoms): 6 to 19 s each on 8 vCPUs (AMD EPYC).", "a search for forms and paths with the learned potential PET-MAD-S 1.6, which only proposes structures (191 atoms): 2,039 s on 16 vCPUs (AMD EPYC).", "a stretch of the search for the lowest path, which is many r²SCAN relaxations and elastic bands, in our DFT code (191 atoms): 225 s on one H100.", "a search for single sites' forms with the learned potential PET-MAD-S 1.6, which only proposes structures, 2 runs (191 to 192 atoms): 111 to 417 s each on 8 vCPUs (AMD EPYC, Intel Xeon).", "r²SCAN relaxations of one site, in our DFT code, 2 runs (191 to 192 atoms): 164 to 251 s each on 8 vCPUs (AMD EPYC, AMD EPYC 9755)."]}